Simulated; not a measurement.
{"formula": "SrTaRuAs2", "space_group": "I-4m2", "property": "Bader charges", "method": {"name": "r²SCAN, with Bader's analysis of the density", "program": "our DFT code", "known_error": "In our tests on over 100 crystals, our DFT code's and VASP's mean charges of an element differed by 0.01 e in the median, and by about 0.3 e at most, in perchlorates, where our DFT code's match a calculation with all the electrons."}, "notes": ["A Bader charge is not an oxidation state: in a salt it's usually smaller, and in an alloy it also counts how the atoms share the space.", "Our own script averages the atoms' charges, and gives any maximum of the density on a bond between two like atoms of a non-metal or metalloid to those atoms.", "Electrons between the atoms, as in an electride, count as an atom's unless the density has a maximum there.", "The values leave out spin–orbit coupling."], "structure": {"cell": {"a": 3.949, "c": 13.546}, "sites": [["Sr", "2a", 0, 0, 0], ["Ta", "2c", 0, 0.5, 0.25], ["Ru", "2d", 0, 0.5, 0.75], ["As", "4e", 0, 0, 0.3711]], "relaxed_in": "r²SCAN", "starting_structure": "a calculated one from the Alexandria database"}, "values": {"mean_charges_e": {"Sr": 1.45, "Ta": 1.35, "Ru": -0.52, "As": -1.14}, "mean_basin_volumes_Å3": {"Sr": 19.3, "Ta": 15.0, "Ru": 19.9, "As": 25.7}}, "ground_state": {"method": "r²SCAN", "program": "our DFT code", "energy_above_hull_meV_per_atom": 103, "magnetic_order": "none"}, "run_times": {"this_property": ["Our DFT code, r²SCAN single point with Bader charges (5 atoms, 972 k-points): 33 s on 4 vCPUs (Intel Xeon)."]}}